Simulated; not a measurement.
{"formula": "NiO", "space_group": "Fm-3m", "property": "the optical frequencies, with the atoms that move in each", "method": {"name": "lattice dynamics at Γ, starting from the crystal as relaxed in RPBE", "program": "our DFT code", "run_in": "RPBE", "as_run": ["Our DFT code calculated the vibrations at Γ by perturbation theory in RPBE, for the relaxed crystal, in its magnetic order and averaged over that order's domains."], "in_general": "The harmonic frequencies at the zone centre of the primitive cell are calculated in the ground state's own method and magnetic order, for a metal or an insulator. They leave out the longitudinal shift, anharmonicity and the rest of the zone, so they can't show that a crystal is stable. Against 15 or more crystals' measurements, r²SCAN's and HSE06's highest frequency was typically 2 or 3% off, more if soft. Our DFT code gives the force constants, or VASP the forces on displaced atoms, from which our own scripts take them. The scripts impose the crystal's symmetry and the acoustic sum rule, and find the modes."}, "notes": ["Our DFT code calculated the vibrations at Γ by perturbation theory in RPBE, for the relaxed crystal, in its magnetic order and averaged over that order's domains."], "structure": {"cell": {"a": 4.241}, "sites": [["Ni", "4a", 0, 0, 0], ["O", "4b", 0.5, 0.5, 0.5]], "relaxed_in": "RPBE", "starting_structure": "a measured one from the Crystallography Open Database"}, "values": {"lowest_optical_vibration_at_Γ_in_cm⁻¹": 308, "highest_vibration_at_Γ_without_the_longitudinal_shift_in_cm⁻¹": 308}, "notes_on_the_results": {"notes": ["Optical vibrations at Γ in cm⁻¹: 308 (×3). Its kinetic energy is 79% O and 21% Ni. In a polar crystal these are the transverse frequencies.", "Each element's frequency in cm⁻¹, if one of its atoms moved in every primitive cell, all in step, with the other atoms held, as a root mean square over sites and directions: Ni 143 and O 273. That leaves out the forces between an atom and its own copies, the nearest 3.0 Å away, so an atom that moved alone could be far faster. The root mean square of all the frequencies at Γ, with the three acoustic ones as zero, is 218 cm⁻¹."]}, "run_times": {"this_calculation": ["Our DFT code, RPBE DFPT Γ-point phonons with their ground state (4 atoms, 700 k-points, spin-polarised): 20 s on 16 vCPUs (Intel Xeon)."]}}